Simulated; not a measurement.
{"formula": "ScAu6Zn8", "space_group": "R-3", "property": "relaxed structure and formation energy", "method": {"name": "r²SCAN", "program": "our DFT code", "known_error": "On alloys and other crystals with few anions or none in our tests, it missed measured formation enthalpies by 0.05 eV per atom and volumes by 1.5% on average. Its competing phases and elements may have used any of our builds. Put on one zero, their energies agreed within 0.13 meV per atom in nine of ten, but about one magnetic run in fifty ended in another state."}, "notes": ["A learned potential took the relaxation's first steps, and DFT finished it. No distortion of lower symmetry was looked for, except any that an order of spins or orbitals brings, so the crystal may be unstable against one.", "The values with spin–orbit coupling rest on a further run, with no atom moved. All the others leave it out. In our tests on six compounds, our DFT code and VASP differed by 0.01 eV per atom on average in the coupling's effect on the formation energy.", "The hull is built from a list of measured and predicted phases of these elements, in the same method. Most of those were relaxed by a learned potential and then loosely by DFT, which in a few left the potential's cell as it was.", "In our tests the cohesive energies of 22 transition metals missed by 0.4 eV per atom on average, and a compound carries its elements' errors in proportion.", "The states at the Fermi level are averaged over about 0.1 eV.", "A label such as Zn1 counts that element's sites, in the structure's order.", "The formation energy is relative to hcp Sc (ferromagnetic in r²SCAN, unlike the real metal; the moments lower that metal by about 40 meV per Sc atom), fcc Au and hcp Zn.", "Our list of phases has no other structure of this formula, so none was compared."], "structure": {"cell": {"a": 7.587, "c": 15.97}, "sites": [["Sc", "3a", 0, 0, 0], ["Au", "18f", 0.0017, 0.3448, 0.0553], ["Zn", "6c", 0, 0, 0.3332], ["Zn", "18f", 0.0004, 0.3222, 0.8811]], "relaxed_in": "r²SCAN", "before_relaxation": {"source": "a calculated one from the Alexandria database", "space_group": "R-3", "cell": {"a": 7.678, "c": 16.212}, "sites": [["Sc", "3a", 0, 0, 0], ["Au", "18f", 0.0042, 0.3456, 0.0557], ["Zn", "6c", 0, 0, 0.3294], ["Zn", "18f", 0.0016, 0.321, 0.8814]]}}, "values": {"formation_energy_eV_per_atom": -0.278, "energy_above_hull_meV_per_atom": 55, "cohesive_energy_eV_per_atom": 2.7, "band_gap_eV": 0.0, "states_at_fermi_level_per_eV_per_atom": 0.3, "unenhanced_sommerfeld_coefficient_mJ_per_K2_per_mol_of_atoms": 0.7, "density_g_per_cm3": 10.95, "volume_Å3_per_atom": 17.69, "magnetic_order": "none", "formation_energy_with_spin_orbit_eV_per_atom": -0.296, "band_gap_with_spin_orbit_eV": 0.0, "states_at_fermi_level_with_spin_orbit_per_eV_per_atom": 0.3, "dimensions_of_bonding": 3, "is_polar": false, "nearest_neighbours_Å": {"Au–Zn": 2.54, "Sc–Au": 2.76}, "neighbours": {"Sc": "6 Au at 2.76 Å and 6 Zn at 3.09 Å", "Au": "7 Zn at 2.54 to 2.79 Å, 1 Sc at 2.76 Å and 1 Au at 2.95 Å", "Zn1": "6 Au (3 at 2.63 and 3 at 2.65 Å) and 6 Zn (3 at 3.19 and 3 at 3.20 Å)", "Zn2": "5 Au at 2.54 to 2.79 Å, 5 Zn at 2.88 to 3.20 Å and 1 Sc at 3.09 Å"}, "lowest_mixture_of_other_formulas": [{"formula": "Au2Zn3", "space_group": "Cmcm", "share_of_atoms": 0.444, "formation_energy_eV_per_atom": -0.211, "structure_is_from": "Alexandria"}, {"formula": "AuZn3", "space_group": "Pm-3n", "share_of_atoms": 0.356, "formation_energy_eV_per_atom": -0.18, "structure_is_from": "the Materials Project"}, {"formula": "ScAu2", "space_group": "I4/mmm", "share_of_atoms": 0.2, "formation_energy_eV_per_atom": -0.874, "structure_is_from": "the Materials Project"}], "energy_above_that_mixture_meV_per_atom": 55}, "notes_on_the_results": {"notes": ["No lower state came from starting with parallel spins."]}, "run_times": {"relaxation_and_ground_state": ["The learned potential PET-MAD, first guess at the structure, which DFT may not use (15 atoms): 12 s on 4 vCPUs (AMD EPYC).", "Our DFT code, r²SCAN single point, 2 runs (15 atoms): 16 s (5×5×5 k-mesh, light settings) and 18 s (50 k-points, spin-polarised) on 4 vCPUs (Intel Xeon).", "Our DFT code, r²SCAN single point, 3 runs (15 atoms): from 8 s (7×7×7 k-mesh) to 12 s (5×5×5 k-mesh, spin-polarised, light settings) on 16 vCPUs, summing to 30 s.", "Our DFT code, r²SCAN relaxation (15 atoms, 162 k-points, 6 steps): 22 s on 16 vCPUs (Intel Xeon).", "Our DFT code, r²SCAN single point with band energies (15 atoms, 162 k-points, bands at 172 k-points): 16 s on 16 vCPUs (AMD EPYC).", "Our DFT code, r²SCAN single point with density of states (15 atoms, 80 k-points, 640-point k-mesh for the density of states): 28 s on 16 vCPUs (Intel Xeon).", "Our DFT code, r²SCAN+SOC single point with density of states (15 atoms, 80 k-points, 640-point k-mesh for the density of states): 50 s on 16 vCPUs (Intel Xeon).", "Together these used 42 vCPU-minutes."]}}